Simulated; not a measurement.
{"formula": "BaSb3", "space_group": "C2/m", "property": "Bader charges", "method": {"name": "r²SCAN+rVV10, with Bader's analysis of the density", "program": "our DFT code", "known_error": "In our tests on over 100 crystals, our DFT code's and VASP's mean charges of an element differed by 0.01 e in the median, and by about 0.3 e at most, in perchlorates, where our DFT code's match a calculation with all the electrons."}, "notes": ["Sites are numbered by element in the order of the structure's list, and are given only where an element's atoms differ by 0.05 e or more.", "A Bader charge is not an oxidation state: in a salt it's usually smaller, and in an alloy it also counts how the atoms share the space.", "Our own script averages the atoms' charges, and gives any maximum of the density on a bond between two like atoms of a non-metal or metalloid to those atoms.", "Electrons between the atoms, as in an electride, count as an atom's unless the density has a maximum there.", "The values leave out spin–orbit coupling."], "values": {"mean_charges_e": {"Ba": 1.3, "Sb": -0.43}, "charges_of_unlike_sites_e": {"Sb1": -0.15, "Sb2": -0.58}, "mean_basin_volumes_Å3": {"Ba": 28.9, "Sb": 36.8}}, "structure": {"cell": {"a": 10.832, "b": 8.56, "c": 6.502, "beta": 112.53}, "sites": [["Ba", "4i", 0.1637, 0, 0.323], ["Sb", "4i", 0.4877, 0, 0.7732], ["Sb", "8j", 0.138, 0.2217, 0.7984]], "relaxed_in": "r²SCAN+rVV10", "starting_structure": "a calculated one from the Materials Project"}, "ground_state": {"method": "r²SCAN+rVV10", "program": "our DFT code", "energy_above_hull_meV_per_atom": 0, "magnetic_order": "none"}, "run_times": {"this_property": ["Our DFT code, r²SCAN+rVV10 single point with Bader charges (8 atoms, 336 k-points): 14 s on 16 vCPUs (AMD EPYC)."]}}